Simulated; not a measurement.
{"formula": "FeW3(PO4)6", "space_group": "P1", "property": "magnetic ground state among collinear orders", "method": {"name": "r²SCAN+U (U = 2.5 eV on Fe and 3 eV on W)", "program": "dft", "known_error": "On oxides and halides with a U in our tests, it told rightly whether a magnet has a net moment or is an antiferromagnet in 158 of 184, missed measured ordered moments by 0.3 μB on average, and gave an order to 10 of 11 that really have none. Its competing phases and elements may have used one too. Put on one zero, their energies agreed within 0.13 meV per atom in nine of ten, but about one magnetic run in fifty ended in another state."}, "notes": ["The moments are spins alone, and a site's is that within a sphere whose radius is about 0.4 of its atom's shortest bond. That holds only a third to three quarters of a 4d or 5d ion's spin.", "A label such as W1 counts that element's sites, in the structure's order.", "The values with spin–orbit coupling rest on a further run, with no atom moved and the spins started along c. All the others leave it out.", "The gap in r²SCAN+U may be too narrow, but a U on Mo or W can also open a gap in a crystal that is really a metal.", "The magnetic orders were compared without spin–orbit coupling, which is strong on W, and can change which is lowest.", "With a U, an order of the d orbitals can distort a crystal far more than it really does."], "caution": "Some of these results are doubtful; see the notes after them.", "structure": {"cell": {"a": 8.557, "b": 8.57, "c": 8.818, "alpha": 118.71, "beta": 90.03, "gamma": 119.8}, "sites": [["Fe", "1a", 0, 0, 0], ["W", "1a", 0.2133, 0.4262, 0.6469], ["W", "1a", 0.5029, 0.9986, 0.496], ["W", "1a", 0.7132, 0.4202, 0.1384], ["P", "1a", 0.1127, 0.4914, 0.3124], ["P", "1a", 0.3198, 0.2095, 0.8195], ["P", "1a", 0.3873, 0.2086, 0.3151], ["P", "1a", 0.6088, 0.9307, 0.8274], ["P", "1a", 0.8272, 0.9311, 0.3204], ["P", "1a", 0.8892, 0.4962, 0.8181], ["O", "1a", 0.0803, 0.5217, 0.794], ["O", "1a", 0.1156, 0.3176, 0.1526], ["O", "1a", 0.1399, 0.4982, 0.4872], ["O", "1a", 0.1609, 0.0497, 0.8445], ["O", "1a", 0.2143, 0.0482, 0.153], ["O", "1a", 0.2638, 0.7107, 0.3474], ["O", "1a", 0.291, 0.3699, 0.8145], ["O", "1a", 0.3492, 0.3348, 0.4909], ["O", "1a", 0.3578, 0.0952, 0.6437], ["O", "1a", 0.4499, 0.7147, 0.7941], ["O", "1a", 0.4515, 0.0852, 0.3506], ["O", "1a", 0.508, 0.3572, 0.9822], ["O", "1a", 0.5574, 0.3815, 0.3014], ["O", "1a", 0.5567, 0.9311, 0.6573], ["O", "1a", 0.6004, 0.104, 0.9928], ["O", "1a", 0.6331, 0.8876, 0.343], ["O", "1a", 0.7394, 0.2904, 0.6375], ["O", "1a", 0.7968, 0.9612, 0.8471], ["O", "1a", 0.821, 0.7325, 0.2809], ["O", "1a", 0.8538, 0.9688, 0.1702], ["O", "1a", 0.8623, 0.4552, 0.9699], ["O", "1a", 0.8918, 0.6854, 0.8523], ["O", "1a", 0.9181, 0.4651, 0.276], ["O", "1a", 0.9847, 0.1245, 0.5046]], "relaxed_in": "r²SCAN+U (U = 2.5 eV on Fe and 3 eV on W)", "starting_structure": "a calculated one from the Materials Project"}, "values": {"magnetic_order": "ferrimagnetic", "kind_of_order_is_decided_in_this_method": true, "net_moment_μB_per_formula_unit": 2.0, "magnetisation_T": 0.05, "site_moments_μB": {"Fe": 4.1, "W1": -0.44, "W2": -0.44, "W3": -0.44, "O5": 0.05, "O2": 0.06, "O20": 0.06, "O4": 0.06, "O18": 0.06, "O22": 0.06}, "with_spin_orbit": {"sizes_of_spin_moments_μB": {"Fe": 4.1, "W": 0.42}, "net_spin_moment_μB_per_formula_unit": 2.12}, "without_it_on_the_same_k_points": {"sizes_of_spin_moments_μB": {"Fe": 4.1, "W": 0.44}, "net_spin_moment_μB_per_formula_unit": 2.0}, "list_of_orders_from_another_structure_or_filling": [{"order": "spins opposed in all of the W–W pairs at 4.72 Å, all of the Fe–W pairs at 4.75 Å and 2/3 at 5.05 Å", "energy_meV_per_magnetic_atom": -8.9}, {"order": "spins opposed in all of the W–W pairs at 4.72 Å, none of the Fe–W pairs at 4.75 Å and 1/3 at 5.05 Å", "energy_meV_per_magnetic_atom": -5.9}, {"order": "the ground state's order (spins opposed in none of the W–W pairs at 4.72 Å, all of the Fe–W pairs at 4.75 Å and all at 5.05 Å)", "energy_meV_per_magnetic_atom": -4.1}, {"order": "parallel spins", "energy_meV_per_magnetic_atom": 0}]}, "ground_state": {"method": "r²SCAN+U", "program": "dft", "energy_above_hull_meV_per_atom": 3}, "notes_on_the_results": {"notes": ["By their coarse meshes of k-points, the list's energies can be several meV off.", "The runs in the list of orders had another structure, spin state or filling of the orbitals than the ground state, so their energies don't measure the coupling of its spins.", "The crystal's relaxation began in space group R3 with 34 atoms in the primitive cell, and didn't keep that symmetry.", "Spins are parallel out to 4.72 Å, and opposed in all of the Fe–W1 pairs at 4.75 Å and in all of the Fe–W3 pairs at 5.00 Å.", "This is the lowest state found from 17 collinear starts. The list's distances and energies, per Fe or W atom, are from rougher runs with fewer k-points, on one structure from earlier in the search, far from the final one. With the two compared states relaxed and with the full k-points, this state lies 5.4 meV per Fe or W atom below parallel spins. The order that is lowest in the list ends 2.9 meV per Fe or W atom above this one. The list leaves out further states, from −2.7 up.", "Parallel spins gain 29 meV per Fe or W atom by a distortion that changes the crystal's symmetry, to which an opposed order led, and the comparison allows for that.", "The electrons with a U may settle in several states, and this is the lowest that a search found in this cell. The orbitals with a U have less symmetry than the starting structure, and the atoms were free to follow."]}}